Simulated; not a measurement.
{"material": "AlN with B on 8.33% of the cation sites, with the dopants filling adjacent basal planes in turn, stress-free", "series": ["AlN with 4 B on cation sites, in a cell of 48 formula units, stress-free: the dopants' arrangement changes", "AlN with 4 X on cation sites, in a cell of 48 formula units, with the dopants filling adjacent basal planes in turn, stress-free: the element X changes", "AlN with n B on cation sites, in a cell of 48 formula units, with the dopants filling adjacent basal planes in turn, stress-free: the number n changes"], "method": "Plane-wave PAW DFT in our DFT code, with static nuclei, in a neutral periodic cell of 48 formula units, Al44B4N48. Structures were searched with the learned potential PET-MAD, which also proposed the steps, and relaxed on r²SCAN+rVV10's forces at the k-point (¼, ¼, ¼). Values in r²SCAN, PBEsol and LDA are each relaxed again in that functional, on its own lattice, and HSE06's are single points on the r²SCAN+rVV10 structures. Energies, gaps and charges are taken on four k-points that include Γ, after a search for lower electronic states, which also tries spin in the main method, and in the others if the gap is narrow. A gap is between the last filled and the first empty level there, a defect's included. The smooth cutoff is centred at 570 eV, or 510 eV in HSE06. The cell's size and c/a are free, and it keeps its hexagonal or cubic shape. Coordinations are Hoppe's effective ones, with their weighted bond lengths. The layered structure is the wurtzite's own cell, relaxed with each column's mean buckling held at zero, so it needn't be a minimum. Rock salt and zinc blende have a quasi-random arrangement of their own. Two cells' levels are lined up by the mean electrostatic potential at their N atoms. There is no vibrational, surface or interface energy.", "known_errors": ["The checks against measurements give mean differences, for r²SCAN+rVV10 unless another method is named. Our marks were set beforehand. A value's is in brackets, and changes between compositions or stresses have to be within 50% of their size, with 80% going the right way.", "The lattice constant a, against AlScN and GaScN films: 0.8% off on 13 values (mark 1%); the changes are 31% off; 9 of 9 go the right way. This met our marks.", "The ratio c/a, against AlScN, AlBN, GaScN and ZnMgO films: 0.9% off on 20 values (mark 1.5%); the changes are 33% off; 12 of 12 go the right way. This met our marks.", "The HSE06 gap, against AlScN, AlBN, AlYN and ZnMgO films: 12% off on 13 values (mark 10%); the changes are 39% off; 7 of 8 go the right way. This missed our marks.", "The dopant's share past which rock salt is lower than wurtzite, against where it first appears in films: 33% off on 4 values (mark 25%). This missed our marks. It's 49% against 35 to 40% in AlScN, 37% against 58% in ZnMgO, and 19% against 30% in AlCrN.", "Other dopants weren't checked, nor the effects of vacancies or strain.", "VASP's r²SCAN+rVV10 differs by 1% on 7 energies (of 339 meV per formula unit on average).", "In undoped crystals, on 33 energies (of 350 meV per formula unit on average), the differences from the RPA are 3% for r²SCAN+rVV10, 5% for r²SCAN, 9% for PBEsol, 6% for LDA and 4% for HSE06.", "A doped cell's stress-free phases are searched twice, the second time harder. So a lower form may remain.", "Another quasi-random arrangement of the dopants changed 36 energies between phases by 5% on average, and 27 meV per formula unit at most."], "energy_over_the_wurtzite_phase_meV_per_formula_unit": {"layered hexagonal (held flat)": {"r²SCAN+rVV10": 289.1, "r²SCAN": 296.5, "PBEsol": 255.3, "LDA": 256.8, "HSE06": 287.1, "methods_agree_on_the_sign": "yes"}, "rock salt": {"r²SCAN+rVV10": 373.1, "r²SCAN": 407.0, "PBEsol": 291.4, "LDA": 283.6, "HSE06": 366.0, "methods_agree_on_the_sign": "yes"}, "zinc blende": {"r²SCAN+rVV10": 39.5, "r²SCAN": 40.8, "PBEsol": 33.7, "LDA": 33.0, "HSE06": 42.9, "methods_agree_on_the_sign": "yes"}}, "lowest_of_these": {"r²SCAN+rVV10": "wurtzite", "r²SCAN": "wurtzite", "PBEsol": "wurtzite", "LDA": "wurtzite", "HSE06": "wurtzite"}, "changes": {"from": "AlN with B on 8.33% of the cation sites, stress-free", "the wurtzite phase's own energy, in meV per formula unit": {"r²SCAN+rVV10": 4.6, "r²SCAN": 3.6, "PBEsol": 7.9, "LDA": 9.0, "HSE06": 5.6, "methods_agree_on_the_sign": "yes"}, "the layered hexagonal (held flat) phase's energy over the wurtzite phase's, in meV per formula unit": {"r²SCAN+rVV10": 17.8, "r²SCAN": 18.3, "PBEsol": 11.5, "LDA": 10.7, "HSE06": 15.8, "methods_agree_on_the_sign": "yes"}, "the rock salt phase's energy over the wurtzite phase's, in meV per formula unit": {"r²SCAN+rVV10": -4.6, "r²SCAN": -3.6, "PBEsol": -7.9, "LDA": -9.0, "HSE06": -5.5, "methods_agree_on_the_sign": "yes"}, "the zinc blende phase's energy over the wurtzite phase's, in meV per formula unit": {"r²SCAN+rVV10": -4.6, "r²SCAN": -3.6, "PBEsol": -7.9, "LDA": -9.0, "HSE06": -5.6, "methods_agree_on_the_sign": "yes"}, "the wurtzite phase's gap, in eV": {"r²SCAN+rVV10": -0.71, "r²SCAN": -0.73, "PBEsol": -0.61, "LDA": -0.74, "HSE06": -0.72, "methods_agree_on_the_sign": "yes"}, "the wurtzite phase's last filled and first empty levels, in eV": {"HSE06": [0.7, -0.02]}}, "phases": {"wurtzite": {"search": "PET-MAD relaxed 51 starts, of which 51 kept this phase, and r²SCAN+rVV10 refined 3.", "r²SCAN+rVV10": {"a_A": 3.071, "c_A": 4.903, "c_over_a": 1.596, "mean_u": 0.3803, "least_and_most_buckling_of_a_column_A": [0.53, 0.78], "volume_per_cation_site_A3": 20.03, "by_element": {"Al": {"coordination": 4.0, "bond_A": 1.883, "bader_charge_e": 2.5}, "B": {"coordination": 3.6, "bond_A": 1.622, "bader_charge_e": 2.2}, "N": {"coordination": 3.7, "bond_A": 1.844, "bader_charge_e": -2.48}}}, "r²SCAN": {"a_A": 3.075, "c_A": 4.909}, "PBEsol": {"a_A": 3.079, "c_A": 4.912}, "LDA": {"a_A": 3.055, "c_A": 4.875}, "gap_eV": {"r²SCAN+rVV10": 4.23, "r²SCAN": 4.22, "PBEsol": 3.55, "LDA": 3.71, "HSE06": 4.97}}, "layered hexagonal (held flat)": {"r²SCAN+rVV10": {"a_A": 3.232, "c_A": 4.217, "c_over_a": 1.305, "mean_u": 0.5, "least_and_most_buckling_of_a_column_A": [0.0, 0.0], "volume_per_cation_site_A3": 19.08, "by_element": {"Al": {"coordination": 4.4, "bond_A": 1.923, "bader_charge_e": 2.52}, "B": {"coordination": 3.1, "bond_A": 1.58, "bader_charge_e": 2.22}, "N": {"coordination": 3.9, "bond_A": 1.864, "bader_charge_e": -2.5}}}, "r²SCAN": {"a_A": 3.234, "c_A": 4.228}, "PBEsol": {"a_A": 3.245, "c_A": 4.217}, "LDA": {"a_A": 3.222, "c_A": 4.17}, "gap_eV": {"r²SCAN+rVV10": 3.48, "r²SCAN": 3.5, "PBEsol": 2.84, "LDA": 2.98, "HSE06": 4.2}, "last_filled_and_first_empty_levels'_shifts_from_the_wurtzite_phase_eV": {"HSE06": [0.53, -0.24]}}, "rock salt": {"search": "PET-MAD relaxed 67 starts, of which 67 kept this phase, and r²SCAN+rVV10 refined 4.", "r²SCAN+rVV10": {"a_A": 4.042, "volume_per_cation_site_A3": 16.51, "by_element": {"Al": {"coordination": 5.7, "bond_A": 2.01, "bader_charge_e": 2.54}, "B": {"coordination": 3.0, "bond_A": 1.494, "bader_charge_e": 2.26}, "N": {"coordination": 4.6, "bond_A": 1.889, "bader_charge_e": -2.52}}}, "r²SCAN": {"a_A": 4.048}, "PBEsol": {"a_A": 4.052}, "LDA": {"a_A": 4.017}, "gap_eV": {"r²SCAN+rVV10": 3.96, "r²SCAN": 4.01, "PBEsol": 3.25, "LDA": 3.25, "HSE06": 4.72}, "last_filled_and_first_empty_levels'_shifts_from_the_wurtzite_phase_eV": {"HSE06": [0.11, -0.15]}}, "zinc blende": {"search": "PET-MAD relaxed 51 starts, of which 51 kept this phase, and r²SCAN+rVV10 refined 2.", "r²SCAN+rVV10": {"a_A": 4.306, "volume_per_cation_site_A3": 19.96, "by_element": {"Al": {"coordination": 4.0, "bond_A": 1.884, "bader_charge_e": 2.49}, "B": {"coordination": 3.9, "bond_A": 1.662, "bader_charge_e": 2.17}, "N": {"coordination": 3.8, "bond_A": 1.853, "bader_charge_e": -2.46}}}, "r²SCAN": {"a_A": 4.311}, "PBEsol": {"a_A": 4.315}, "LDA": {"a_A": 4.282}, "gap_eV": {"r²SCAN+rVV10": 3.78, "r²SCAN": 3.81, "PBEsol": 3.08, "LDA": 3.13, "HSE06": 4.43}, "last_filled_and_first_empty_levels'_shifts_from_the_wurtzite_phase_eV": {"HSE06": [-0.84, -1.38]}}}, "r²SCAN+rVV10_structure_of_the_wurtzite_phase": {"cell_A": [[9.214, 0.0, 0.0], [0.0, 10.639, 0.0], [0.0, 0.0, 9.806]], "fractional_positions": {"Al": "0.9936 0.9934 0.9983; 0.1730 0.2434 0.0015; 0.0011 0.1659 0.2506; 0.1667 0.4162 0.2508; 0.0016 0.9970 0.4963; 0.1694 0.2482 0.5006; 0.0009 0.1633 0.7488; 0.1670 0.4152 0.7501; 0.0024 0.5003 0.0002; 0.9995 0.6685 0.2422; 0.1708 0.9167 0.2277; 0.0000 0.5016 0.5000; 0.1660 0.7512 0.4947; 0.0017 0.6691 0.7544; 0.1632 0.9101 0.7595; 0.3367 0.1684 0.2424; 0.5000 0.4149 0.2448; 0.3316 0.9987 0.4988; 0.5006 0.2475 0.4989; 0.3377 0.1616 0.7574; 0.4992 0.4098 0.7541; 0.3317 0.4974 0.9993; 0.4886 0.7582 0.0008; 0.3296 0.6670 0.2424; 0.5034 0.9177 0.2421; 0.3343 0.5004 0.5001; 0.4970 0.7521 0.4996; 0.3275 0.6688 0.7536; 0.4969 0.9222 0.7572; 0.8331 0.2462 0.0001; 0.6676 0.1667 0.2397; 0.8339 0.4166 0.2507; 0.6649 0.0011 0.4984; 0.8319 0.2481 0.5003; 0.6628 0.1642 0.7588; 0.8328 0.4158 0.7502; 0.6637 0.4944 0.0003; 0.8262 0.7542 0.9986; 0.6644 0.6667 0.2497; 0.8319 0.9178 0.2444; 0.6646 0.4987 0.5004; 0.8325 0.7506 0.5001; 0.6622 0.6663 0.7504; 0.8260 0.9194 0.7528", "B": "0.1558 0.7520 0.0019; 0.3846 0.0255 0.0183; 0.5068 0.2441 0.0094; 0.6628 0.0070 0.0085", "N": "0.9991 0.0008 0.1888; 0.1677 0.2492 0.1915; 0.0008 0.1660 0.4430; 0.1670 0.4159 0.4433; 0.9982 0.9961 0.6908; 0.1711 0.2467 0.6946; 0.0036 0.1616 0.9404; 0.1675 0.4111 0.9412; 0.0005 0.4993 0.1915; 0.1647 0.7489 0.1689; 0.9989 0.6679 0.4359; 0.1696 0.9165 0.4264; 0.9998 0.5008 0.6928; 0.1648 0.7489 0.6843; 0.0081 0.6725 0.9485; 0.1445 0.8873 0.9462; 0.3429 0.0049 0.1657; 0.5025 0.2500 0.1714; 0.3352 0.1647 0.4346; 0.4992 0.4137 0.4379; 0.3280 0.9976 0.6929; 0.4996 0.2458 0.6900; 0.3577 0.1569 0.9561; 0.5000 0.3916 0.9484; 0.3331 0.4987 0.1898; 0.4980 0.7508 0.1902; 0.3321 0.6665 0.4362; 0.4992 0.9184 0.4344; 0.3357 0.5001 0.6947; 0.4960 0.7542 0.6954; 0.3148 0.6739 0.9465; 0.5014 0.9401 0.9558; 0.6672 0.0015 0.1714; 0.8362 0.2504 0.1906; 0.6659 0.1660 0.4330; 0.8330 0.4161 0.4431; 0.6617 0.0014 0.6892; 0.8307 0.2470 0.6944; 0.6528 0.1602 0.9559; 0.8337 0.4152 0.9416; 0.6668 0.4997 0.1914; 0.8298 0.7507 0.1892; 0.6643 0.6666 0.4430; 0.8307 0.9173 0.4374; 0.6634 0.4981 0.6934; 0.8312 0.7506 0.6950; 0.6562 0.6656 0.9422; 0.8025 0.9303 0.9473"}}, "run_times": ["one phase's search with PET-MAD, and its r²SCAN+rVV10 relaxations in our DFT code, 4 runs (96 atoms): 107 to 239 s each on 8 vCPUs (AMD EPYC).", "one phase's search with PET-MAD, and its r²SCAN+rVV10 relaxations in our DFT code, 2 runs (96 atoms): 147 to 196 s each on 4 vCPUs (AMD EPYC).", "one route's r²SCAN+rVV10 relaxations and elastic bands in our DFT code, with starts and steps from PET-MAD (96 atoms): 1,234 s on 8 vCPUs (Intel Xeon).", "r²SCAN+rVV10 single points in our DFT code, with a search for lower electronic states and Bader charges (96 atoms): 416 s on 8 vCPUs (AMD EPYC).", "the phases, bands and saddle relaxed again in r²SCAN, in our DFT code, with steps from PET-MAD (96 atoms): 303 s on 8 vCPUs (AMD EPYC).", "r²SCAN single points in our DFT code, with a search for lower electronic states (96 atoms): 64 s on 8 vCPUs (AMD EPYC).", "the phases, bands and saddle relaxed again in PBEsol, in our DFT code, with steps from PET-MAD (96 atoms): 375 s on 8 vCPUs (Intel Xeon).", "PBEsol single points in our DFT code, with a search for lower electronic states (96 atoms): 679 s on 8 vCPUs (Intel Xeon).", "the phases, bands and saddle relaxed again in LDA, in our DFT code, with steps from PET-MAD (96 atoms): 302 s on 8 vCPUs (Intel Xeon).", "LDA single points in our DFT code, with a search for lower electronic states (96 atoms): 623 s on 8 vCPUs (Intel Xeon).", "HSE06 single points in our DFT code, with a search for lower electronic states (96 atoms): 808 s on 16 vCPUs (Intel Xeon)."]}